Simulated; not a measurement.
{"formula": "NaSrBiCl6", "space_group": "P-31c", "property": "refractive index and optical absorption", "method": {"name": "r²SCAN with spin–orbit coupling, by independent particles, with the shift that would give HSE06's gap without the coupling, and without excitons, local fields or phonons", "program": "dft", "known_error": "In our tests it missed 15 measured gaps of compounds of Tl, Pb or Bi by 0.4 eV on average, mostly too low, and eight refractive indices were 4% too high."}, "notes": ["Each transition is smeared by 0.1 eV, which limits how well an onset is placed.", "The remaining notes are on the crystal's structure and ground state.", "Without spin–orbit coupling, the gap in r²SCAN+rVV10 of a compound of Pb, Bi or Po can be far wider than the real one, as it is in PbTe and Bi₂Te₃.", "With spin–orbit coupling a gap in r²SCAN+rVV10 is usually too narrow, so it needn't be nearer the real one than the gap without."], "structure": {"cell": {"a": 7.156, "c": 11.829}, "sites": [["Na", "2b", 0, 0, 0], ["Sr", "2c", "1/3", "2/3", 0.25], ["Bi", "2d", "2/3", "1/3", 0.25], ["Cl", "12i", 0.0177, 0.3488, 0.6228]], "relaxed_in": "r²SCAN+rVV10", "starting_structure": "a calculated one from the Alexandria database"}, "values": {"refractive_index_at_long_wavelengths": 1.86, "electronic_permittivity": 3.46, "refractive_index_at_589_nm": 1.93, "refractive_index_at_589_nm_by_polarisation": {"across c": 1.94, "along c": 1.9}, "birefringence_at_long_wavelengths": 0.039, "birefringence_at_589_nm": 0.042, "abbe_number": 17, "onset_of_direct_absorption_at_1_per_μm_eV": 4.01, "onset_above_band_gap_eV": 0.01, "onset_of_direct_absorption_at_10_per_μm_eV": 4.01, "direct_absorption_at_589_nm_per_μm": 0, "efficiency_of_an_ideal_solar_cell_0.5_μm_thick_by_direct_absorption_percent": 0.0}, "ground_state": {"method": "r²SCAN+rVV10", "program": "dft", "energy_above_hull_meV_per_atom": 38, "magnetic_order": "none"}, "notes_on_the_results": {"notes": ["Every transition is moved up by 0.54 eV, which without the coupling would make the least direct gap 5.14 eV, as in HSE06. The coupling narrows r²SCAN's least direct gap by 1.13 eV, to 3.47 eV, which the shift makes 4.01 eV. It narrows r²SCAN's band gap by 1.14 eV, and the same change turns the 5.13 eV in HSE06 into 4.00 eV.", "Up to 11 eV, the mean ε₂, smoothed by 0.1 eV, has 5 peaks, of which the lowest in energy and the most prominent are 4.8 at 4.1 eV, 4.1 at 5.3 eV, 4.6 at 6.0 eV and 5.1 at 7.2 eV.", "Without the coupling, by the same functional and shift, absorption would reach 1 per μm at 5.14 eV, which is 0.01 eV above its band gap of 5.13 eV; the index at 589 nm would be 1.88; the Abbe number would be 24.0; a film's efficiency would be 0.0%."]}, "run_times": {"this_property": ["r²SCAN single point, 2 runs (18 atoms): 22 s (32 k-points) and 37 s (81 k-points) on 4 vCPUs (Intel Xeon).", "r²SCAN single point with band energies (18 atoms, 32 k-points, bands at 25 k-points): 6 s on 16 vCPUs (Intel Xeon).", "r²SCAN single point with band energies (18 atoms, 32 k-points, bands at 10 k-points): 33 s on 4 vCPUs (Intel Xeon).", "HSE06 single point with band energies (18 atoms, 12 k-points, bands at 5 k-points): 39 s on 16 vCPUs (Intel Xeon).", "r²SCAN+SOC single point with band energies (18 atoms, 32 k-points, with a search for the band edges over many further k-points): 28 s on 16 vCPUs (Intel Xeon).", "r²SCAN+SOC single point with independent-particle optics (18 atoms, 48 k-points, 1,296-point k-mesh for the optics, 358 bands): 7.1 min on 16 vCPUs (AMD EPYC).", "r²SCAN single point with independent-particle optics (18 atoms, 48 k-points, 1,296-point k-mesh for the optics, 179 bands): 2.0 min on 16 vCPUs (Intel Xeon).", "r²SCAN single point with independent-particle optics (18 atoms, 48 k-points, 179 bands, k·p interpolation between the k-points): 2.4 min on 4 vCPUs (Intel Xeon).", "Together these used 3.0 vCPU-hours."]}}